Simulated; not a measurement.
{"formula": "Na3Sn2ClF6", "space_group": "R-3c", "property": "point defect", "of": {"defect": "Mg on Na's site", "site": ["Na", "6b", 0, 0, 0]}, "method": {"name": "r²SCAN supercell at one k-point, searched from several starting structures in PBEsol, corrected for its size, and set against HSE06's band edges", "program": "VASP 6.6.1, with our DFT code for the band edges and the permittivity, and pydefect 0.10.1 for the correction"}, "notes": ["Charges from +1 to −1 were calculated, in a supercell of 72 atoms whose images lie 9.9 Å apart. There, at one mean-value k-point, away from Γ, VASP relaxed eleven defect structures with PBEsol, and then, with r²SCAN, the best at each charge that the defect held. A relaxation stops, often at its first step in the second functional, once it is predicted to gain under 4 meV more in the first or 8 meV in the second, and that gain is counted. One that runs out of steps may have up to 50 meV left. The size correction (after Kumagai and Oba) uses a static permittivity of 6.1 to 13.3 by axis. Of two sites it is on the one that is lowest at a charge of +1, by 0.32 eV in PBEsol. Its other charges were started only there, and on another site its levels may differ.", "The remaining notes are on the crystal's structure and ground state.", "The gap of a halide in r²SCAN is typically 25 to 35% too narrow, by our tests."], "caution": "Some of these results are doubtful; see the notes after them.", "structure": {"cell": {"a": 5.722, "c": 42.993}, "sites": [["Na", "6b", 0, 0, 0], ["Na", "12c", 0, 0, 0.1844], ["Sn", "12c", 0, 0, 0.1081], ["Cl", "6a", 0, 0, 0.25], ["F", "36f", 0.0434, 0.418, 0.3069]], "relaxed_in": "r²SCAN", "starting_structure": "a calculated one from the Materials Cloud three-dimensional crystals database, as copied in the data set Massive Atomic Diversity"}, "values": {"host_band_gap_eV": 4.23, "stable_charges": [1, 0, -1], "transition_levels": [{"charges": "+1/0", "above_valence_band_eV": 3.03, "below_conduction_band_eV": 1.21, "kind": "electron localised at the defect"}, {"charges": "0/-1", "above_valence_band_eV": null, "below_conduction_band_eV": null}], "formation_energy_with_fermi_level_at_valence_band_top_eV": {"+1": -1.76, "0": 1.27, "-1": 5.31}, "formation_energy_with_fermi_level_in_mid_gap_eV": 0.36, "growth_for_these_energies": {"favours_the_defect": "most", "chemical_potentials_from_elements_at_0_K_eV": {"Mg": -4.22, "Na": -2.35}, "in_equilibrium_with": ["elemental Sn", "solid NaCl from the Materials Project", "solid NaSn₂F₅ from the Materials Project", "solid NaMgF₃ from the Materials Project"]}, "unpaired_electrons": {"+1": 0, "0": 1, "-1": 0}, "capture_of_a_carrier": {"charge_before": 0, "captures": "hole", "zero_phonon_line_eV": 3.03, "relaxation_energy_eV": 1.26, "mean_phonon_energy_meV": 33, "huang_rhys_factor": null, "classical_barrier_to_nonradiative_capture_eV": 0.62, "emission_peak_if_radiative_eV": 1.76, "emission_width_at_300_K_eV": 0.64}}, "ground_state": {"method": "r²SCAN", "program": "our DFT code", "energy_above_hull_meV_per_atom": 0, "magnetic_order": "none"}, "notes_on_the_results": {"notes": ["Aligned by the mean electrostatic potential, HSE06's valence-band top lies 0.42 eV below r²SCAN's, and its conduction-band bottom 0.16 eV above r²SCAN's, whose gap is 3.65 eV with the supercell's settings. These values leave out spin–orbit coupling, which narrows the ground state's gap by 0.02 eV. Unless it is said below, a deep level stays put while those edges move, so its depth changes by that edge's shift.", "At the level (+1/0) the electron is localised on a pair of Sn that were 3.97 Å apart. Its energy is taken from the orbital that it fills, in the distorted cell with that orbital empty, since r²SCAN would spread it out, and moves with the conduction-band bottom from r²SCAN to HSE06. The level (0/−1) isn't settled, since if the localised electron comes out too deep, it comes out too near the conduction band. The crossing (+1/−1) doesn't depend on that, and lies 3.54 eV above the valence-band top.", "At a charge of +1, it has 6 F at 2.01 Å, where Na had 6 F at 2.27 Å. At a charge of −1, it has 6 F at 1.90 to 2.10 Å, where Na had 6 F at 2.27 Å, and 2 Sn atoms have moved 0.6 to 0.8 Å off their sites. At a charge of 0 the defect has the localised electron. It is shared by two Sn, which close from 3.97 to 3.33 Å and hold 47% and 21% of its orbital.", "At a charge of 0 the defect can capture a hole from the valence-band top, which frees 3.03 eV. The atoms then move, by 10.3 amu^½ Å in mass-weighted distance, and give 1.26 eV to phonons, so the emission peaks at 1.76 eV. Of that relaxation, 0.24 eV is the correction for the cell's size, mostly for the ions' polarisation beyond it. The motion and its forces are only those within the cell. By the forces that set off that motion, the phonons' mean energy is 33 meV, and so the Huang–Rhys factor is 38. That makes the band 0.48 eV wide at half its height in the cold, and 0.64 eV at 300 K. The two states' parabolas cross 0.62 eV up, which is the classical barrier to capture without light. Any error in HSE06's gap passes into these energies. Stiff modes rule the phonons' mean energy, and far softer ones the atoms' motion, so that Huang–Rhys factor can't be trusted. The hole is taken from its band's edge, though by this method it first traps itself in this crystal, by 1.35 eV, which would lower the zero-phonon line by as much. In our tests in GaN, this method's emission peaks were 0.15 to 0.9 eV too low.", "By this method an electron also traps itself in the perfect crystal, by 0.79 eV, so no more than the rest of its depth binds it to the defect.", "These numbers aren't settled, and are only for information. Counted from the valence-band top, the runs put the level (0/−1) at 4.04 eV.", "Cl₂ and F₂ are taken as no richer than at 1000 K and 1 bar, and all else is at 0 K. With the Fermi level less than 1.76 eV above the valence-band top its energy is below zero, so it would form until it had pushed the Fermi level back.", "Only the nearest neighbours are listed, so longer bonds may be left out. HSE06 often makes so wide a gap too narrow, by a few tenths of an eV or, in the widest, by over 2 eV, so levels may lie further from one edge or both than is given, and one just inside the true gap may be missed. The edges' error also passes into the formation energies of charged states, and of those with a shallow or localised carrier."], "on_the_method": {"known_error": "Twenty donors' levels were 0.15 eV from measured ones on average, but the seven deeper than 0.1 eV were 0.4 off and the worst 1.4; formation energies were 0.5 eV off for Schottky and Frenkel pairs, nearly all in halides, and a like calculation of neutral oxygen vacancies was 0.8 eV off."}}, "run_times": {"this_property": ["Our DFT code, r²SCAN single point (24 atoms, 32 k-points): 11 s on 4 vCPUs (AMD EPYC).", "Our DFT code, HSE06 single point with band energies (24 atoms, 16 k-points, bands at 2 k-points): 75 s on 16 vCPUs (AMD EPYC).", "Our DFT code, r²SCAN single point with band energies (24 atoms, 50 k-points, bands at 4 k-points): 13 s on 4 vCPUs (AMD EPYC).", "Our DFT code, r²SCAN DFPT Γ-point phonons, permittivity and Born charges with their ground state (24 atoms, 32 k-points, further k-points of its own for the field's response): 70 s on 16 vCPUs (AMD EPYC).", "pydefect, finite-size charge corrections, 18 runs: 2 to 6 s each on 4 vCPUs, summing to 59 s.", "Its runs, timed or not, include those on the perfect crystal, and any on an element, but not those behind its hull of competing phases."]}}